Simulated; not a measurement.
{"formula": "KZn4(BO3)3", "space_group": "P2/c", "property": "relaxed structure and ground state", "method": {"name": "optB88-vdW", "program": "VASP 6.6.1", "in_general": "The crystal is relaxed with density functional theory in VASP, a plane-wave PAW code, using optB88-vdW, a nonlocal van der Waals functional, with spin. DFT starts from a learned potential's guess (PET-MAD or PET-OMat) where that lies near the starting structure, and from the starting structure too where the guess goes far. A few collinear magnetic orders are tried wherever a moment survives, and the relaxation keeps the starting symmetry unless such an order lowers it. All this is at 0 K, for perfectly ordered crystals, without zero-point energy, spin–orbit coupling or a Hubbard U. VASP gives the energies, forces and stresses, and our own optimiser moves the atoms and the cell, with the stress corrected for the finite cutoff."}, "structure": {"cell": {"a": 6.9, "b": 5.028, "c": 12.491, "beta": 92.22}, "sites": [["K", "2e", 0, 0.2112, 0.25], ["Zn", "4g", 0.2057, 0.3357, 0.5612], ["Zn", "4g", 0.4883, 0.1558, 0.1225], ["B", "2f", 0.5, 0.6602, 0.25], ["B", "4g", 0.1871, 0.1544, 0.9479], ["O", "2f", 0.5, 0.3845, 0.25], ["O", "4g", 0.0436, 0.2569, 0.8839], ["O", "4g", 0.2531, 0.1086, 0.4326], ["O", "4g", 0.2739, 0.2962, 0.0332], ["O", "4g", 0.406, 0.2026, 0.6677]], "relaxed_in": "optB88-vdW", "starting_structure": "a measured one from the Crystallography Open Database", "before_relaxation": {"space_group": "P2/c", "cell": {"a": 6.882, "b": 4.994, "c": 12.575, "beta": 92.95}, "sites": [["K", "2e", 0, 0.2044, 0.25], ["Zn", "4g", 0.2083, 0.3351, 0.5602], ["Zn", "4g", 0.4894, 0.1532, 0.1239], ["B", "2f", 0.5, 0.6592, 0.25], ["B", "4g", 0.1901, 0.1554, 0.9513], ["O", "2f", 0.5, 0.3815, 0.25], ["O", "4g", 0.0417, 0.2567, 0.8897], ["O", "4g", 0.2575, 0.1056, 0.4347], ["O", "4g", 0.2755, 0.2961, 0.035], ["O", "4g", 0.4067, 0.204, 0.668]]}}, "values": {"volume_Å3_per_atom": 12.74, "density_g_per_cm3": 3.66, "formation_energy_eV_per_atom": -2.13, "band_gap_eV": 2.83, "least_direct_gap_eV": 2.88, "magnetic_order": "none"}, "measured": ["Measured at an unlisted temperature: a = 6.882 Å, b = 4.994 Å, c = 12.575 Å and β = 92.95° (Chen et al., Solid State Sciences, 2004; COD 1510922). The relaxed volume is 0.3% larger. In the measured cell, the relaxed fractional coordinates put every atom within 0.08 Å of its measured place."], "notes_on_the_results": {"notes": ["Relaxed KZn₄(BO₃)₃: space group P2/c, 34 atoms in the primitive cell, 12.74 Å³ per atom, 3.66 g/cm³", "Neighbours: K has 10 O at 2.87 to 3.56 Å [2 more O at 3.67 Å]. Zn1 and Zn2 have 4 O at 1.92 to 2.01 Å [ZnO₄ tetrahedron, angles 102 to 122°]. B1 and B2 have 3 O at 1.35 to 1.41 Å. O1 has 1 B at 1.39 Å, 2 Zn at 1.96 Å and 2 K at 3.56 Å. O2 has 1 B at 1.35 Å, 1 Zn at 1.92 Å (B–O–Zn 121°) and 2 K at 2.90 and 3.16 Å. O3 has 1 B at 1.41 Å, 2 Zn at 1.95 and 2.01 Å and 1 K at 2.87 Å. O4 has 1 B at 1.40 Å, 2 Zn at 1.95 Å and 1 K at 3.39 Å. O5 has 1 B at 1.38 Å and 2 Zn at 1.98 and 2.00 Å. The shortest Zn–Zn distance is 3.18 Å, K–B 3.30 Å and K–Zn 3.61 Å.", "Formation energy: −2.130 eV per atom, from bcc K (space group Im-3m), hcp Zn (space group P6_3/mmc), α-rhombohedral B (space group R-3m) and O₂ molecules.", "Magnetism: no moments survive from a start with parallel spins.", "Band gap (optB88-vdW): 2.83 eV, indirect, from the zone-boundary point k = (0.5, 0.5, 0) to Γ. The least direct gap is 2.88 eV, at Γ. Here k is in the reciprocal axes of the conventional cell."]}, "run_times": {"this_calculation": ["The learned potential PET-MAD, first guess at the structure, which DFT may not use (34 atoms): 19 s on 4 vCPUs (Intel Xeon).", "VASP, optB88-vdW single point, 2 runs (34 atoms): 1.7 min (12 k-points, spin-polarised, light settings) and 6.4 min (48 k-points) on 32 vCPUs.", "The learned potential PET-OMat, finite-difference Hessian to precondition DFT's relaxation (34 atoms): 10 s on 4 vCPUs (Intel Xeon).", "VASP, optB88-vdW relaxation (34 atoms, 12 k-points, 4 steps): 3.7 min on 32 vCPUs (AMD EPYC).", "VASP, optB88-vdW single point with band energies (34 atoms, 24 k-points, bands at 97 k-points): 16 min on 32 vCPUs (Intel Xeon).", "Together these used 15 vCPU-hours."]}}